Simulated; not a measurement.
{"formula": "Pd6Sn2Sb", "space_group": "P-62m", "property": "electric field gradients and quadrupole couplings", "method": {"name": "r²SCAN", "program": "our DFT code", "known_error": "In our tests on 74 crystals, 83 quadrupole couplings of various elements lay typically 10% from the measured ones, and within 25% four times in five, though small ones can be far off."}, "notes": ["The gradients are for atoms at rest. Vzz is the tensor's principal value of largest size. A coupling is the size of eQVzz/h, for the isotope's tabulated quadrupole moment Q (Stone, IAEA, INDC(NDS)-0833, 2021). A site's number counts its element's sites in the structure's order.", "Spin–orbit coupling is left out, which can move the gradients at and beside Sn and Sb. In our tests it moved some heavy elements' by next to nothing, and Bi's in Bi₂Se₃ by over half."], "caution": "Some of these results are doubtful; see the notes after them.", "values": {"sites": {"Pd1": {"Vzz_1e21_V_per_m2": 3.17, "asymmetry": 0.59, "isotope": "105Pd", "quadrupole_coupling_size_MHz": 50.6, "highest_NQR_line_MHz": 14.3}, "Pd2": {"Vzz_1e21_V_per_m2": 2.98, "asymmetry": 0.25, "isotope": "105Pd", "quadrupole_coupling_size_MHz": 47.5, "highest_NQR_line_MHz": 14.1}, "Sn": {"Vzz_1e21_V_per_m2": 16.0, "asymmetry": 0.0}, "Sb": {"Vzz_1e21_V_per_m2": 11.3, "asymmetry": 0.0, "Vzz_axis": "along c", "isotope": "121Sb", "quadrupole_coupling_size_MHz": 148, "highest_NQR_line_MHz": 44.5}}}, "structure": {"cell": {"a": 7.359, "c": 3.292}, "sites": [["Pd", "3f", 0.2886, 0, 0], ["Pd", "3g", 0.6241, 0, 0.5], ["Sn", "2c", "1/3", "2/3", 0], ["Sb", "1b", 0, 0, 0.5]], "relaxed_in": "r²SCAN", "starting_structure": "a calculated one from the Alexandria database"}, "ground_state": {"method": "r²SCAN", "program": "our DFT code", "energy_above_hull_meV_per_atom": 0, "magnetic_order": "none"}, "notes_on_the_results": {"notes": ["By Löwdin's projections, Sb's p orbital along the axis of Vzz holds 1.02 electrons, and the two across it 1.16 each on average. These counts move charge from anions to cations, so they compare only between sites with like neighbours, and to about 0.03 electron. In our tests an imbalance of under 0.2 electron followed the gradient poorly.", "The gradient at Pd1 and Pd2 is what is left of large parts that cancel. In our repeats of gradients over 0.3 × 10²¹ V/m² that passed our other checks, our DFT code's and VASP's sizes differed by over a quarter at 3 of 36 sites of Pd and 12 of 55 of Pt.", "At Pd1, Pd2 and Sn, a coarser mesh of k-points may change the gradient by up to a quarter, or by 0.04 × 10²¹ V/m² where it is small."]}, "run_times": {"this_property": ["Our DFT code, r²SCAN single point with electric field gradients (9 atoms, 3,025 k-points): 21 s on 16 vCPUs (AMD EPYC).", "Our DFT code, r²SCAN single point with electric field gradients (9 atoms, 1,539 k-points): 43 s on 4 vCPUs (AMD EPYC).", "Our DFT code, r²SCAN single point (9 atoms, 735 k-points): 35 s on 4 vCPUs (AMD EPYC).", "Together these used 11 vCPU-minutes."]}}